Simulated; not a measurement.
{"formula": "Rb2CrAs2", "space_group": "Ibam", "property": "relaxed structure and formation energy", "method": {"name": "r²SCAN+rVV10", "program": "dft"}, "notes": ["A learned potential took the relaxation's first steps, and DFT finished it. No distortion of lower symmetry was looked for, except any that an order of spins or orbitals brings, so the crystal may be unstable against one.", "The hull is built from a list of measured and predicted phases of these elements, in the same method. Most of those were relaxed by a learned potential and then loosely by DFT, which in a few left the potential's cell as it was.", "In our tests the cohesive energies of 22 transition metals missed by 0.4 eV per atom on average, and a compound carries its elements' errors in proportion.", "The states at the Fermi level are averaged over about 0.1 eV.", "Our list of phases has no other structure of this formula, so none was compared.", "r²SCAN puts the magnetic metals Cr, Fe and Co too low in energy beside many of their compounds, so one that has been made can seem unstable, most of all where that element is among its competing phases. In our tests, the formation energies of CoSb, Co₂P, Zr₂Co, HfCo₂, FeGe, FeSi and Cr₃Si lay about 0.1 to 0.2 eV per atom above measured ones, but those of Pt's alloys with Cr or Fe (CrPt₃, FePt, FePt₃ and Fe₃Pt) lay about as far below.", "r²SCAN+rVV10 can give a metal moments that are too large, or that the real one lacks, and can choose the wrong order."], "caution": "Some of these results are doubtful; see the notes after them.", "values": {"formation_energy_eV_per_atom": -0.461, "energy_above_hull_meV_per_atom": 46, "cohesive_energy_eV_per_atom": 2.77, "band_gap_eV": 0.0, "states_at_fermi_level_per_eV_per_atom": 0.69, "unenhanced_sommerfeld_coefficient_mJ_per_K2_per_mol_of_atoms": 1.64, "density_g_per_cm3": 3.85, "volume_Å3_per_atom": 32.12, "magnetic_order": "ferromagnetic", "kind_of_order_is_decided_in_this_method": false, "net_moment_μB_per_formula_unit": 2.0, "dimensions_of_bonding": 3, "is_polar": false, "nearest_neighbours_Å": {"Cr–As": 2.41, "Rb–As": 3.49}, "neighbours": {"Rb": "6 As at 3.49 to 3.90 Å, 2 Cr at 3.65 Å and 2 Rb at 3.90 Å", "Cr": "4 As at 2.41 Å [CrAs₄ tetrahedron, angles 97 to 117°]", "As": "2 Cr at 2.41 Å (83° apart) and 6 Rb at 3.49 to 3.90 Å"}, "shortest_distances_of_other_pairs_Å": {"Cr–Cr": 3.2}, "lowest_mixture_of_other_formulas": [{"formula": "Rb3Cr2As3", "space_group": "P2_1/m", "share_of_atoms": 0.8, "formation_energy_eV_per_atom": -0.489, "structure_is_from": "our own calculations"}, {"formula": "RbAs", "space_group": "P2_12_12_1", "share_of_atoms": 0.2, "formation_energy_eV_per_atom": -0.577, "structure_is_from": "the Materials Project"}], "energy_above_that_mixture_meV_per_atom": 46}, "structure": {"cell": {"a": 7.346, "b": 13.675, "c": 6.394}, "sites": [["Rb", "8j", 0.1522, 0.3491, 0], ["Cr", "4a", 0, 0, 0.25], ["As", "8j", 0.1722, 0.0938, 0]], "relaxed_in": "r²SCAN+rVV10", "before_relaxation": {"source": "a guess, made by putting other elements into another crystal's structure, and relaxing or resizing it with learned potentials", "space_group": "Ibam", "cell": {"a": 7.415, "b": 13.881, "c": 6.417}, "sites": [["Rb", "8j", 0.1582, 0.3493, 0], ["Cr", "4a", 0, 0, 0.25], ["As", "8j", 0.1692, 0.0934, 0]]}}, "notes_on_the_results": {"notes": ["Through its 4 As, Cr shares edges with 2 Cr. That count leaves out Rb.", "The formation energy is relative to bcc Rb, antiferromagnetic bcc Cr and grey As.", "The relaxed crystal is itself among the listed phases, one built by analogy with a form of Rb₂VAs₂.", "The magnetic order is undecided, since the lowest states are too close to rank with confidence."], "on_the_method": {"known_error": "On compounds with a large volume per atom in our tests, it missed measured formation enthalpies by 0.06 eV per atom and volumes by 1.7% on average. Its competing phases and elements may have used any of our builds. Put on one zero, their energies agreed within 0.13 meV per atom in nine of ten, but about one magnetic run in fifty ended in another state."}}, "run_times": {"relaxation_and_ground_state": ["The learned potential PET-OMat, first guess at the structure, which DFT may not use (10 atoms): 8 s on 4 vCPUs (AMD EPYC).", "r²SCAN+rVV10 single point, 2 runs (10 atoms): 9 s (120 k-points, light settings) and 15 s (32 k-points, spin-polarised) on 4 vCPUs (AMD EPYC).", "r²SCAN+rVV10 single point, 16 runs: from 8 s (10 atoms, 120 k-points, spin-polarised, light settings) to 76 s (40 atoms, 96 k-points, spin-polarised) on 16 vCPUs, summing to 6.1 min.", "r²SCAN+rVV10 relaxation, 3 runs (10 atoms, 135 k-points): from 13 s (6 steps) to 15 s (spin-polarised, 5 steps) on 16 vCPUs, summing to 41 s.", "r²SCAN+rVV10 single point with band energies, 2 runs (10 atoms, 384 k-points, spin-polarised): 19 s (bands at 4 k-points) and 26 s (bands at 132 k-points) on 16 vCPUs (AMD EPYC).", "Together these used 2.1 vCPU-hours."]}}